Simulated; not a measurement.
{"material": "CoAl(110) on HfC(001) (rock salt structure)", "family": "metal films on conducting carbides and nitrides", "design": {"metal": "CoAl(110)", "substrate": "HfC(001)"}, "interface": "CoAl(110) on HfC(001) (rock salt structure)", "metal_structure": "caesium chloride", "model": "A clean film on a clean face, at 0 K. It is strained to a common cell with at least six of its atoms to a layer, and never to a smaller one or a multiple of that, even where the two lattices match, so it usually meets the face at many different sites. The work of adhesion is the work to part them, or twice the metal's surface energy if that is less. The contact angle follows from it by the Young–Dupré equation.", "method": "r²SCAN+rVV10 with PAW at 450 eV, in the DFT code. The learned potential PET-MAD searched for the face's reconstruction and the film's placing, and DFT relaxed the lowest that it found, with the ceramic's lower half held and the film's outer layers rigid. There is no dipole correction. Each material's crystal and surface energy, and an insulator's band edges, were calculated once beforehand, and aren't among this design's timed runs.", "check_against_measurements": {"summary": "The work of adhesion was compared with published wetting, mostly read at second hand (Samsonov 1980, Xiao 1996, Nicholas 1998, Frage 2002, and others). Nearly all is of liquid drops, whose works were divided by 0.78, the median ratio of the liquids' measured tensions to the calculated surface energies. Only six pairs on these crystals were scored, too few for a verdict. Changes between Ag, Cu, Co and Ni on TiN were 0.89 J/m² off, against 1.68 for predicting none. The one change of substrate was 2.7 J/m² off, against a single doubtful angle for Co on ZrN, so the least change is supported only for a change of metal. On TiN and TiC, Ag, Cu, Co and Sn came out 0.5 to 1.2 J/m² too high. Pairs that reacted in the laboratory or were disputed were left out, though some are allowed here, such as Co on TiC. The angle was not scored, and the height is unchecked. Those six are all on the rock salt structure. Two that were found later, Cu on Mo₂C and Ag on Ti₂SnC, were missed by 0.1 and 0.2 J/m². The second was calculated to wet fully, so its value is just twice silver's surface energy. The other structures are unchecked, as are films of Sb, Bi and compounds.", "properties": {"work of adhesion": {"bar": "missed, with an error in a change of 1.30 J/m² where at most 0.45 was allowed, on 4 independent changes where 8 were needed", "least_change_taken_as_resolved": "1.5 J/m²"}}}, "warnings": ["The film is perfectly ordered, and none of its elements is let gather at a face. Its contact angle is only formal."], "work_of_adhesion_J_per_m2": 2.69, "work_to_part_J_per_m2": 2.69, "work_to_part_before_sides_relax_J_per_m2": 3.66, "work_to_part_by_PET_MAD_J_per_m2": 2.19, "given_back_as_sides_relax_J_per_m2": {"film": 0.88, "ceramic": 0.1}, "contact_angle_degrees": 90, "metal_surface_energy_J_per_m2": 2.67, "ceramic_surface_energy_mean_of_both_faces_J_per_m2": 2.18, "first_layer_above_highest_ceramic_atom_angstrom": 2.15, "first_layer_to_nearest_ceramic_atom": {"Al–C": {"least_angstrom": 2.12, "mean_angstrom": 2.67, "film_atoms": 6, "film_atoms_near_the_least": 2, "near_means_within_angstrom": 0.35}, "Al–Hf": {"least_angstrom": 2.71, "mean_angstrom": 2.8, "film_atoms": 6, "film_atoms_near_the_least": 6, "near_means_within_angstrom": 0.35}, "Co–C": {"least_angstrom": 1.92, "mean_angstrom": 2.56, "film_atoms": 6, "film_atoms_near_the_least": 2, "near_means_within_angstrom": 0.35}, "Co–Hf": {"least_angstrom": 2.66, "mean_angstrom": 2.73, "film_atoms": 6, "film_atoms_near_the_least": 6, "near_means_within_angstrom": 0.35}}, "in_the_top_angstrom_of_a_cell_of_the_bare_face": "1 C and 1 Hf", "area_angstrom2": 64.3, "film_principal_strains": [0.0063, -0.0513], "angle_as_laid_between_film_shortest_in_plane_bond_and_face_shortest_repeat_degrees": 26.6, "k_mesh": [6, 2, 1], "crystals": ["CoAl is indexed in Pm-3m, with a = 2.818 Å, as DFT relaxed it. It started from the Materials Project's entry mp-284, which PET-MAD relaxed first."], "structure_relaxed_by_PET_MAD": {"cell_angstrom": [[3.274, 3.274, 0.0], [-9.822, 9.822, 0.0], [0.0, 0.0, 26.359]], "elements": ["C", "C", "C", "C", "C", "C", "Hf", "Hf", "Hf", "Hf", "Hf", "Hf", "C", "C", "C", "C", "C", "C", "Hf", "Hf", "Hf", "Hf", "Hf", "Hf", "C", "C", "C", "C", "C", "C", "Hf", "Hf", "Hf", "Hf", "Hf", "Hf", "C", "C", "C", "C", "C", "C", "Hf", "Hf", "Hf", "Hf", "Hf", "Hf", "Al", "Al", "Al", "Al", "Al", "Al", "Co", "Co", "Co", "Co", "Co", "Co", "Al", "Al", "Al", "Al", "Al", "Al", "Co", "Co", "Co", "Co", "Co", "Co", "Al", "Al", "Al", "Al", "Al", "Al", "Co", "Co", "Co", "Co", "Co", "Co", "Al", "Al", "Al", "Al", "Al", "Al", "Co", "Co", "Co", "Co", "Co", "Co"], "positions_angstrom": [[-4.911, 8.185, 5.5], [-4.911, 11.459, 5.5], [-1.637, 4.911, 5.5], [-1.637, 8.185, 5.5], [-8.185, 11.459, 5.5], [1.637, 4.911, 5.5], [-6.548, 6.548, 5.581], [-6.548, 9.822, 5.581], [-3.274, 3.274, 5.581], [-3.274, 6.548, 5.581], [-0.0, 0.0, 5.581], [-0.0, 3.274, 5.581], [-6.548, 6.548, 7.819], [-6.548, 9.822, 7.819], [-3.274, 3.274, 7.819], [-3.274, 6.548, 7.819], [0.0, 0.0, 7.819], [-0.0, 3.274, 7.819], [-4.911, 8.185, 7.819], [-4.911, 11.459, 7.819], [-1.637, 4.911, 7.819], [-1.637, 8.185, 7.819], [1.637, 1.637, 7.819], [1.637, 4.911, 7.819], [-4.907, 8.187, 10.125], [-8.177, 8.175, 10.134], [-1.636, 4.891, 10.144], [-4.913, 4.927, 10.145], [1.63, 1.644, 10.134], [-1.64, 1.631, 10.124], [-6.535, 6.541, 10.102], [-6.547, 9.823, 10.134], [-3.288, 3.281, 10.126], [-3.258, 6.544, 10.127], [0.003, 0.003, 10.133], [-0.01, 3.283, 10.103], [-3.274, 9.832, 12.628], [-6.566, 9.813, 12.426], [-0.028, 6.523, 12.373], [-3.246, 6.572, 12.375], [3.294, 3.283, 12.425], [0.004, 3.263, 12.624], [-4.882, 8.206, 12.331], [-8.177, 8.178, 12.348], [-1.651, 4.882, 12.436], [-4.892, 4.943, 12.438], [-8.187, 11.472, 12.349], [-1.66, 1.622, 12.33], [-3.069, 6.726, 14.472], [-10.016, 16.182, 14.47], [-5.762, 7.323, 14.785], [-7.943, 11.68, 15.028], [-5.144, 11.222, 15.027], [-10.6, 12.303, 14.793], [-4.083, 8.983, 14.757], [-1.403, 8.387, 15.076], [-6.766, 9.639, 14.389], [-9.008, 13.923, 14.75], [-6.326, 13.268, 14.388], [-11.679, 14.52, 15.075], [-2.772, 8.715, 16.877], [-3.269, 4.902, 16.914], [-5.468, 9.253, 16.784], [-7.621, 13.646, 16.782], [-8.181, 9.813, 16.842], [-10.315, 14.185, 16.877], [-4.38, 7.089, 16.83], [-1.632, 6.539, 16.86], [-3.814, 10.902, 16.901], [-9.273, 11.997, 16.901], [-6.543, 11.45, 16.908], [-8.706, 15.812, 16.832], [-2.996, 6.811, 18.867], [-10.09, 16.087, 18.867], [-5.724, 7.356, 18.867], [-7.907, 11.722, 18.867], [-5.178, 11.176, 18.867], [-10.635, 12.268, 18.867], [-4.087, 8.994, 18.867], [-1.359, 8.448, 18.867], [-6.816, 9.539, 18.867], [-8.998, 13.905, 18.867], [-6.27, 13.359, 18.867], [-11.727, 14.45, 18.867], [-2.723, 8.721, 20.859], [-3.269, 4.901, 20.859], [-5.451, 9.266, 20.859], [-7.634, 13.632, 20.859], [-8.18, 9.812, 20.859], [-10.362, 14.178, 20.859], [-4.36, 7.084, 20.859], [-1.632, 6.538, 20.859], [-3.814, 10.903, 20.859], [-9.271, 11.995, 20.859], [-6.543, 11.449, 20.859], [-8.725, 15.814, 20.859]]}, "structure_relaxed_by_DFT": {"cell_angstrom": [[3.274, 3.274, 0.0], [-9.822, 9.822, 0.0], [0.0, 0.0, 26.359]], "elements": ["C", "C", "C", "C", "C", "C", "Hf", "Hf", "Hf", "Hf", "Hf", "Hf", "C", "C", "C", "C", "C", "C", "Hf", "Hf", "Hf", "Hf", "Hf", "Hf", "C", "C", "C", "C", "C", "C", "Hf", "Hf", "Hf", "Hf", "Hf", "Hf", "C", "C", "C", "C", "C", "C", "Hf", "Hf", "Hf", "Hf", "Hf", "Hf", "Al", "Al", "Al", "Al", "Al", "Al", "Co", "Co", "Co", "Co", "Co", "Co", "Al", "Al", "Al", "Al", "Al", "Al", "Co", "Co", "Co", "Co", "Co", "Co", "Al", "Al", "Al", "Al", "Al", "Al", "Co", "Co", "Co", "Co", "Co", "Co", "Al", "Al", "Al", "Al", "Al", "Al", "Co", "Co", "Co", "Co", "Co", "Co"], "positions_angstrom": [[-4.911, 8.185, 5.5], [-4.911, 11.459, 5.5], [-1.637, 4.911, 5.5], [-1.637, 8.185, 5.5], [-8.185, 11.459, 5.5], [1.637, 4.911, 5.5], [-6.548, 6.548, 5.581], [-6.548, 9.822, 5.581], [-3.274, 3.274, 5.581], [-3.274, 6.548, 5.581], [0.0, 0.0, 5.581], [0.0, 3.274, 5.581], [-6.548, 6.548, 7.819], [-6.548, 9.822, 7.819], [-3.274, 3.274, 7.819], [-3.274, 6.548, 7.819], [0.0, 0.0, 7.819], [0.0, 3.274, 7.819], [-4.911, 8.185, 7.819], [-4.911, 11.459, 7.819], [-1.637, 4.911, 7.819], [-1.637, 8.185, 7.819], [1.637, 1.637, 7.819], [1.637, 4.911, 7.819], [-4.902, 8.183, 10.115], [-8.179, 8.175, 10.121], [-1.636, 4.896, 10.134], [-4.91, 4.926, 10.134], [1.633, 1.646, 10.121], [-1.644, 1.638, 10.115], [-6.543, 6.544, 10.093], [-6.55, 9.818, 10.128], [-3.276, 3.271, 10.125], [-3.271, 6.55, 10.125], [0.003, 0.003, 10.128], [-0.003, 3.277, 10.093], [-3.279, 9.824, 12.605], [-6.568, 9.798, 12.41], [-0.029, 6.525, 12.39], [-3.242, 6.568, 12.39], [3.297, 3.295, 12.412], [0.008, 3.269, 12.602], [-4.888, 8.191, 12.337], [-8.183, 8.156, 12.359], [-1.646, 4.886, 12.438], [-4.9, 4.932, 12.439], [-8.185, 11.486, 12.359], [-1.658, 1.629, 12.338], [-3.049, 6.733, 14.493], [-10.041, 16.176, 14.493], [-5.728, 7.361, 14.852], [-7.969, 11.654, 15.054], [-5.118, 11.26, 15.054], [-10.635, 12.274, 14.854], [-4.056, 9.03, 14.725], [-1.397, 8.401, 15.082], [-6.739, 9.686, 14.324], [-9.033, 13.88, 14.725], [-6.349, 13.231, 14.326], [-11.692, 14.506, 15.082], [-2.757, 8.731, 16.898], [-3.27, 4.905, 16.936], [-5.452, 9.269, 16.807], [-7.636, 13.638, 16.808], [-8.18, 9.817, 16.899], [-10.331, 14.175, 16.898], [-4.362, 7.105, 16.852], [-1.633, 6.542, 16.871], [-3.804, 10.915, 16.918], [-9.284, 11.992, 16.918], [-6.544, 11.454, 16.914], [-8.727, 15.801, 16.852], [-2.997, 6.814, 18.897], [-10.091, 16.091, 18.897], [-5.726, 7.36, 18.897], [-7.908, 11.725, 18.897], [-5.18, 11.18, 18.897], [-10.637, 12.271, 18.897], [-4.088, 8.997, 18.897], [-1.36, 8.451, 18.897], [-6.817, 9.543, 18.897], [-9.0, 13.908, 18.897], [-6.271, 13.362, 18.897], [-11.728, 14.454, 18.897], [-2.724, 8.724, 20.889], [-3.27, 4.904, 20.889], [-5.453, 9.27, 20.889], [-7.635, 13.635, 20.889], [-8.181, 9.815, 20.889], [-10.364, 14.181, 20.889], [-4.361, 7.087, 20.889], [-1.633, 6.541, 20.889], [-3.816, 10.907, 20.889], [-9.272, 11.998, 20.889], [-6.544, 11.452, 20.889], [-8.727, 15.818, 20.889]]}, "run_times": ["search of a film's placings with PET-MAD (96 atoms): 91 s on 16 vCPUs (AMD EPYC).", "r²SCAN+rVV10 relaxation of a slab, 5 runs (48 to 96 atoms): 47 to 356 s each on 16 vCPUs (AMD EPYC, Intel Xeon)."]}